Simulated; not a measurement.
{"formula": "Y4BSeS2", "space_group": "I-4m2", "property": "electric field gradients and quadrupole couplings", "method": {"name": "r²SCAN", "program": "dft", "known_error": "In our tests on 74 crystals, 83 quadrupole couplings of various elements lay typically 10% from the measured ones, and within 25% four times in five, though small ones can be far off."}, "notes": ["The gradients are for atoms at rest. Vzz is the tensor's principal value of largest size. A coupling is the size of eQVzz/h, for the isotope's tabulated quadrupole moment Q (Stone, IAEA, INDC(NDS)-0833, 2021). A site's number counts its element's sites in the structure's order.", "At Y1, Y2, Se, S1 and S2, a coarser mesh of k-points may change the gradient by up to a quarter, or by 0.04 × 10²¹ V/m² where it is small."], "structure": {"cell": {"a": 5.559, "c": 11.196}, "sites": [["Y", "4e", 0, 0, 0.2307], ["Y", "4f", 0, 0.5, 0.5042], ["B", "2a", 0, 0, 0], ["Se", "2c", 0, 0.5, 0.25], ["S", "2b", 0, 0, 0.5], ["S", "2d", 0, 0.5, 0.75]], "relaxed_in": "r²SCAN", "starting_structure": "a calculated one from the Alexandria database"}, "values": {"sites": {"Y1": {"Vzz_1e21_V_per_m2": -3.87, "asymmetry": 0.59}, "Y2": {"Vzz_1e21_V_per_m2": -8.85, "asymmetry": 0.14}, "B": {"Vzz_1e21_V_per_m2": -0.5, "asymmetry": 0.0, "Vzz_axis": "along c (towards a neighbouring Y)", "isotope": "11B", "quadrupole_coupling_size_MHz": 0.49, "highest_NQR_line_MHz": 0.245}, "Se": {"Vzz_1e21_V_per_m2": -0.91, "asymmetry": 0.0}, "S1": {"Vzz_1e21_V_per_m2": 3.69, "asymmetry": 0.0, "isotope": "33S", "quadrupole_coupling_size_MHz": 6.19, "highest_NQR_line_MHz": 3.09}, "S2": {"Vzz_1e21_V_per_m2": -1.31, "asymmetry": 0.0, "isotope": "33S", "quadrupole_coupling_size_MHz": 2.2, "highest_NQR_line_MHz": 1.1}}}, "ground_state": {"method": "r²SCAN", "program": "dft", "energy_above_hull_meV_per_atom": 54, "magnetic_order": "none"}, "notes_on_the_results": {"notes": ["By Löwdin's projections, B's p orbital along the axis of Vzz holds 0.97 electrons, and the two across it 0.90 each on average. These counts move charge from anions to cations, so they compare only between sites with like neighbours, and to about 0.03 electron. In our tests an imbalance of under 0.2 electron followed the gradient poorly."]}, "run_times": {"this_property": ["r²SCAN single point with electric field gradients (8 atoms, 2,304 k-points): 15 s on 16 vCPUs (AMD EPYC).", "r²SCAN single point with electric field gradients (8 atoms, 1,024 k-points): 16 s on 4 vCPUs (AMD EPYC).", "r²SCAN single point (8 atoms, 600 k-points): 19 s on 4 vCPUs (AMD EPYC).", "Together these used 6.3 vCPU-minutes."]}}